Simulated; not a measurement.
{"formula": "Cs3UBr2Cl6", "space_group": "C2/m", "property": "magnetic ground state among collinear orders", "method": {"name": "r²SCAN+U (U = 1 eV on uranium)", "program": "dft", "known_error": "On oxides and halides of Ce and uranium we have tested it on only two measured magnets, which are too few to give its error."}, "notes": ["The moments are spins alone, and a site's is that within a sphere whose radius is about 0.4 of its atom's shortest bond.", "A label such as Cl1 counts that element's sites, in the structure's order.", "The values with spin–orbit coupling rest on a further run, with no atom moved and the spins started along c. All the others leave it out. A small change in an actinide's spin doesn't show that the coupling matters little.", "The moments on uranium are the spins alone, without the orbital moment, which opposes the spin and is usually as large or larger. The real moments on uranium, and their order, may be quite different, or they may vanish.", "In our tests on UO₂, CeO₂ and CeF₃, the gap in r²SCAN+U was about 1 to 3 eV too narrow (against the measured gaps in Chen and Kaltsoyannis, J. Phys. Chem. C 126, 11426, 2022; Lukens et al., Chemical Science, 2023; and Itoh et al., Journal of Luminescence, 2009).", "With spin–orbit coupling a gap in r²SCAN+U is usually too narrow, so it needn't be nearer the real one than the gap without."], "caution": "Some of these results are doubtful; see the notes after them.", "structure": {"cell": {"a": 17.936, "b": 9.565, "c": 5.703, "beta": 89.16}, "sites": [["Cs", "2a", 0, 0, 0], ["Cs", "4f", 0.25, 0.25, 0.5], ["U", "2d", 0, 0.5, 0.5], ["Br", "4i", 0.1974, 0, 0.9747], ["Cl", "4i", 0.3863, 0, 0.2462], ["Cl", "8j", 0.0638, 0.3085, 0.2609]], "relaxed_in": "r²SCAN+U (U = 1 eV on uranium)", "starting_structure": "a calculated one from the Alexandria database"}, "values": {"magnetic_order": "ferromagnetic", "kind_of_order_is_decided_in_this_method": false, "net_moment_μB_per_formula_unit": 1.0, "magnetisation_T": 0.024, "site_moments_μB": {"U": 1.13, "Cl1": -0.05, "Cl2": -0.04}, "with_spin_orbit": {"sizes_of_spin_moments_μB": {"U": 1.03}, "net_spin_moment_μB_per_formula_unit": 0.93}, "without_it_on_the_same_k_points": {"sizes_of_spin_moments_μB": {"U": 1.13}, "net_spin_moment_μB_per_formula_unit": 1.0}, "list_of_orders": [{"order": "spins opposed in all of the U–U pairs at 5.70 Å, none at 9.57 Å and all at 10.16 Å", "energy_meV_per_magnetic_atom": -0.1}, {"order": "spins opposed in all of the U–U pairs at 5.70 Å, none at 9.57 Å and none at 10.16 Å", "energy_meV_per_magnetic_atom": 0.0}, {"order": "spins opposed in all of the U–U pairs at 5.70 Å, all at 9.57 Å and half at 10.16 Å", "energy_meV_per_magnetic_atom": 0.0}, {"order": "spins opposed in none of the U–U pairs at 5.70 Å, all at 9.57 Å and half at 10.16 Å", "energy_meV_per_magnetic_atom": 0.0}, {"order": "parallel spins", "energy_meV_per_magnetic_atom": 0}]}, "ground_state": {"method": "r²SCAN+U", "program": "dft", "energy_above_hull_meV_per_atom": 74}, "notes_on_the_results": {"notes": ["By their coarse meshes of k-points, the list's energies can be several meV off.", "The lowest orders that were compared lie within 1 meV per magnetic atom of each other, so in this method the crystal would order only below about 10 K, if at all, unless other pairs of spins couple more strongly.", "The magnetic order is undecided, since the lowest states are too close to rank with confidence. One of them has opposed spins and no net moment, and the values are for another.", "This is the lowest state found from seven collinear starts. The list's distances and energies, per U, are from rougher runs with fewer k-points, on the structure relaxed from parallel spins. With the full k-points, and relaxed only where that promised a gain, the best other state lies within 0.1 meV per U of it. The list leaves out further states, from 0.0 up.", "The electrons with a U may settle in several states, and this is the lowest that a search found in this cell."]}}